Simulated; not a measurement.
{"property": "formation energy and charge levels of a defect in a 2D semiconductor or insulator", "host": "monolayer MoTe₂ (2H)", "formula": "MoTe2", "defect": "an adatom of Sr", "symbol": "Sr_ad", "series": ["Adatoms on monolayer MoTe₂, with what is put in changing", "Monolayers with Sr as an adatom, with the host changing"], "method": "Plane-wave PAW DFT in our DFT code, on a free-standing monolayer that repeats only in its plane, with no symmetry and no vibrations. r²SCAN+rVV10 made 104 rough relaxations in a cell of 36 sites at one k-point, from different sites, remade bonds, random moves and net spins, and from the lowest neutral shapes among 120 relaxations in a learned potential. The search had no starts from the learned potential PET-MAD. In 3,051 other cases its starts gave a neutral form over 0.1 eV (4% of a typical gap) below the other first starts' in 1.0%, and such a form of another defect in 2.4%. That test covered only neutral states. r²SCAN+rVV10 relaxed the lowest few at each charge in the main cell of 108 sites at Γ, and HSE06, which has no dispersion here, relaxed the lowest few of those, and each charge's shape at the next. r²SCAN+rVV10 also tried HSE06's lowest. rev-vdW-DF2 relaxed only r²SCAN+rVV10's lowest, or failing that HSE06's. Each of these three functionals has its own lattice, which is held. Forces were brought under 0.025 eV/Å. The charges from −2 to +2 were tried. The screened hybrid is a single point on HSE06's structure. It is r²SCAN with a share of exact exchange that follows the sheet's calculated screening, from 5% at short range to 100% at long range. Spin–orbit coupling is only in the values that name it, which are single points with any moment along the normal. Each listed charge's lowest state in the main cell was tested by our DFT code's search for lower electronic states. A charged cell is corrected to a lone defect by our own form of the dielectric-slab correction (after Komsa and others, Phys. Rev. X 4, 031044), with r²SCAN+rVV10's static polarisabilities and the far atoms' potentials.", "lab_check_and_known_error": "This kind missed its lab check for levels, sites and ionisation energies, and passed it for the type of doping. The levels were measured by tunnelling in Mo and W dichalcogenides on substrates, while these sheets are free, and are themselves uncertain by 0.1 to 0.35 eV. With spin–orbit shifts added, HSE06's one-electron levels missed 21 measured depths by 0.30 eV on average (14% of the gap, against a mark of 10%), mostly by being shallower, and ordered 87% of clearly different pairs rightly. Its charge transition levels missed 12 by 0.29 eV (15%), the screened hybrid's by 0.27 (14%), and both ordered only 55% rightly. HSE06 had the measured type of doping in 24 of 26 cases, and the site, shape or spin in 10 of 14, some of them measured on thicker crystals, and two hosts' ionisation energies missed by 3% on average. Before doubtful measurements were set aside those were 25 of 29, 10 of 15 and, for three hosts, 6%. No formation energy was checked against a measurement. In r²SCAN+rVV10, and mostly in Mo and W dichalcogenides, a cell about twice as large moved formation energies and levels by 0.02 eV on average (under 1% of the mean energy or gap), though a shallow carrier's can move by 0.2. In that functional VASP repeated 49 formation energies to 0.02 eV on average (0.7% of their mean size), and 99 levels to under 0.01 eV (0.3% of the gap). In 59 cases from across this kind, a search with three times the starts found an HSE06 state that was over 0.1 eV lower (4% of a typical gap) at 10 of 195 charges, by up to 0.85 eV, though at none in a Mo or W dichalcogenide.", "definitions": "A defect counts as named while its guests stay near their sites and no other atom leaves its own by most of a bond. Other defects of the same atoms, such as swaps, weren't searched in full. Charge transition levels are thermodynamic, between the lowest shapes and spins found at each charge, and include the weakly screened energy of charging a sheet in vacuum. Of the band gaps, only the screened hybrid's and G₀W₀'s have that energy too, so a level just beyond another method's edge (a negative depth) can be inside a free sheet's gap. The screened hybrid's depths can be a few tenths of an eV too large, as its gap is mostly wider than G₀W₀'s and lacks spin–orbit coupling. A substrate or a dielectric would narrow the gap, and make donors and acceptors shallower. A carrier spreads over the cell if its mean weight on the outer half of the atoms is over 60% of that on all. A charge that is only such a carrier isn't counted, and a method that doesn't hold a charge has no value for its levels. A defect that is positive at mid-gap acts as a donor, and one that is negative as an acceptor, while a neutral one may still be a deep trap. There two charges are given where a level lies within 0.1 eV, and a neutral defect's spread carrier counts as given up. The screening length is 2π times the in-plane polarisability. One-electron levels are Kohn–Sham eigenvalues above that method's valence band, aligned by the far atoms with no charge correction. They're among the ten bands on either side of the last filled one, less those that spread over the cell. Without spin or spin–orbit coupling each holds two electrons. HSE06's solid reservoirs have r²SCAN+rVV10's cells, which are scaled to its own minimum unless they hold layers, chains or molecules. In a limit that is rich in one of the host's elements, the monolayer sets the other's, and no further compound is considered. A method in which the monolayer is unstable against its elements has no such limits. Heights count from the bent sheet, and nearest atoms are in Å from the defect's middle, with z along the normal. Moments are Hirshfeld's. A small v is a vacancy.", "notes": ["Sr_ad(+1) has opposed moments in HSE06, which favours them, so it may be a broken-symmetry stand-in for the true spin state. Its largest moment is 0.8 μB there, and 0.7 in r²SCAN+rVV10.", "Sr_ad(0) has opposed moments in HSE06, which favours them, so it may be a broken-symmetry stand-in for the true spin state. Its largest moment is 0.8 μB there, and 0.7 in r²SCAN+rVV10.", "Sr_ad(0) ended with other moments in rev-vdW-DF2 than it started with.", "Sr_ad(-1) has another spin within 0.05 eV in HSE06, so its spin is undecided.", "Sr_ad(-1) has opposed moments in HSE06, which favours them, so it may be a broken-symmetry stand-in for the true spin state. Its largest moment is 0.8 μB there, and 0.7 in r²SCAN+rVV10.", "In r²SCAN+rVV10 the level to the charge -2 lies well inside the conduction band, and isn't listed.", "In the screened hybrid the charge -1 is stable over less than 0.15 eV, which is within the method's error."], "host_values": {"lattice_constants_Å": {"HSE06": [3.512], "r²SCAN+rVV10": [3.54], "rev-vdW-DF2": [3.538]}, "bonds_in_HSE06_Å": {"Mo–Te": [2.7]}, "band_gap_eV": {"HSE06": 1.57, "screened hybrid": 1.9, "r²SCAN+rVV10": 1.17, "rev-vdW-DF2": 1.11, "r²SCAN+rVV10 with spin–orbit coupling": 1.04, "G₀W₀ from r²SCAN, on HSE06's structure": 1.67}, "valence_band_from_the_vacuum_eV": {"HSE06": -5.22, "screened hybrid": -5.4, "r²SCAN+rVV10": -5.08, "rev-vdW-DF2": -5.08, "r²SCAN+rVV10 with spin–orbit coupling": -4.95}, "static_screening_length_in_r²SCAN+rVV10_Å": 67.6, "carriers_trapped_by_the_perfect_sheet": {"about": "In the same cells and methods, the sheet with no defect was searched for a pair of holes or of electrons that traps itself, from joined atoms and broken bonds, and in HSE06 for a single carrier, from a few distortions. A positive depth means that they are lower trapped than in the band, and a negative one that the state is metastable. No barrier to trapping was calculated, and none of this was checked against a measurement.", "states": [{"carriers": "an electron", "structure_in_HSE06": "No bond is made or broken. The largest moment is 0.78 μB, on Mo.", "transition": "(0/-1)", "below_the_conduction_band_eV": {"HSE06": -0.06, "screened hybrid": 0.02}}, {"carriers": "two electrons", "structure_in_HSE06": "No bond is made or broken. The largest moment is 0.80 μB, on Mo.", "transition": "(0/-2)", "below_the_conduction_band_eV": {"HSE06": -0.33, "screened hybrid": -0.24}}]}, "formation_energy_eV_per_formula_unit": {"HSE06": -1.0, "r²SCAN+rVV10": -0.66, "rev-vdW-DF2": -0.53}}, "formation_energy_when_neutral_eV": {"from fcc Sr": {"HSE06": 0.54, "r²SCAN+rVV10": 0.48, "rev-vdW-DF2": 0.57}}, "energy_released_as_the_free_neutral_atom_joins_the_sheet_eV": {"HSE06": 1.03, "r²SCAN+rVV10": 1.45, "rev-vdW-DF2": 1.01}, "charge_with_the_Fermi_level_at_mid_gap": {"HSE06": "+1", "screened hybrid": "+1", "r²SCAN+rVV10": "+1", "rev-vdW-DF2": "+1"}, "charges_stable_within_the_gap": {"HSE06": [2, 1, 0], "screened hybrid": [2, 1, 0, -1]}, "charge_transition_levels": [{"transition": "(+2/+1)", "from_the_vacuum_eV": {"HSE06": -4.92, "screened hybrid": -4.83, "r²SCAN+rVV10": -4.89, "rev-vdW-DF2": -5.09, "r²SCAN+rVV10 with spin–orbit coupling": -4.87}, "above_the_valence_band_eV": {"HSE06": 0.3, "screened hybrid": 0.57, "r²SCAN+rVV10": 0.19, "rev-vdW-DF2": -0.01, "r²SCAN+rVV10 with spin–orbit coupling": 0.07}, "below_the_conduction_band_eV": {"HSE06": 1.27, "screened hybrid": 1.33, "r²SCAN+rVV10": 0.99, "rev-vdW-DF2": 1.12, "r²SCAN+rVV10 with spin–orbit coupling": 0.96}}, {"transition": "(+1/0)", "from_the_vacuum_eV": {"HSE06": -4.3, "screened hybrid": -4.23, "r²SCAN+rVV10": -4.29, "rev-vdW-DF2": -4.31, "r²SCAN+rVV10 with spin–orbit coupling": -4.27}, "above_the_valence_band_eV": {"HSE06": 0.91, "screened hybrid": 1.17, "r²SCAN+rVV10": 0.79, "rev-vdW-DF2": 0.77, "r²SCAN+rVV10 with spin–orbit coupling": 0.67}, "below_the_conduction_band_eV": {"HSE06": 0.65, "screened hybrid": 0.74, "r²SCAN+rVV10": 0.39, "rev-vdW-DF2": 0.33, "r²SCAN+rVV10 with spin–orbit coupling": 0.37}}, {"transition": "(0/-1)", "from_the_vacuum_eV": {"HSE06": -3.63, "screened hybrid": -3.63, "r²SCAN+rVV10": -3.68, "rev-vdW-DF2": -3.68, "r²SCAN+rVV10 with spin–orbit coupling": -3.67}, "above_the_valence_band_eV": {"HSE06": 1.59, "screened hybrid": 1.76, "r²SCAN+rVV10": 1.39, "rev-vdW-DF2": 1.4, "r²SCAN+rVV10 with spin–orbit coupling": 1.27}, "below_the_conduction_band_eV": {"HSE06": -0.02, "screened hybrid": 0.14, "r²SCAN+rVV10": -0.22, "rev-vdW-DF2": -0.29, "r²SCAN+rVV10 with spin–orbit coupling": -0.23}, "notes_on_the_results": {"caution": ["In HSE06 and the screened hybrid the perfect sheet's own level for trapped electrons is deeper than this one or within 0.2 eV of it, so in this step the defect holds them little better, if at all."]}}], "agreement_of_the_methods": "HSE06, r²SCAN+rVV10 and rev-vdW-DF2 agree on the sign of the formation energy from the elements, and span 0.09 eV, or 16% of the largest. HSE06, screened hybrid, r²SCAN+rVV10 and rev-vdW-DF2 agree on its charge at mid-gap. From the vacuum, the 4 functionals' (+2/+1) levels span 0.26 eV, or 17% of HSE06's gap. From the vacuum, the 4 functionals' (+1/0) levels span 0.08 eV, or 5% of HSE06's gap. From the vacuum, the 4 functionals' (0/-1) levels span 0.05 eV, or 3% of HSE06's gap.", "states": [{"charge": 2, "method": "HSE06", "net_spin_μB": 0, "structure": "One Sr lies 2.34 Å beyond the sheet's outer plane of atoms, in line with a site of Mo along the normal, with 3 Te at 3.16 Å and 1 Mo at 4.08 Å.", "Bader_charges_e": ["Sr +1.56"], "one_electron_levels_in_the_gap_eV": {"HSE06": ["1.41: empty, 59% on Mo, 24% on Te, 17% on Sr"], "r²SCAN+rVV10 with spin–orbit coupling": ["0.94 (×2): empty"]}, "charge_correction_eV": 3.34, "nearest_atoms": ["Sr 0.00 0.00 4.18", "Te 0.00 2.10 1.81", "Te 1.81 -1.05 1.81", "Te -1.82 -1.05 1.81", "Mo -0.01 0.00 0.09"], "next_states_found": [{"higher_by_eV": {"HSE06": 0.16}, "net_spin_μB": 0, "structure": "One Sr lies 2.37 Å beyond the sheet's outer plane of atoms, in a hollow, with 3 Te at 3.17 Å."}]}, {"charge": 1, "method": "HSE06", "net_spin_μB": 1, "structure": "One Sr lies 2.25 Å beyond the sheet's outer plane of atoms, in line with a site of Mo along the normal, with 3 Te at 3.12 (×2) and 3.13 Å and 1 Mo at 3.99 Å.", "largest_moments_μB": ["Mo 0.83", "Mo 0.72", "Mo -0.44", "Mo -0.10", "Mo -0.09", "Mo -0.07", "Mo 0.07"], "Bader_charges_e": ["Sr +1.51"], "one_electron_levels_in_the_gap_eV": {"HSE06": ["0.46: up, filled, 70% on Mo, 29% on Te", "1.52: up, empty, 37% on Mo, 34% on Sr, 29% on Te", "0.06: down, filled, 72% on Mo, 28% on Te", "1.48: down, empty, 63% on Mo, 23% on Te, 14% on Sr", "1.54: down, empty, 61% on Mo, 23% on Te, 17% on Sr"], "r²SCAN+rVV10 with spin–orbit coupling": ["0.57: filled"]}, "charge_correction_eV": 1.0, "nearest_atoms": ["Sr 0.00 0.00 4.07", "Te -1.78 -0.99 1.73", "Te 0.02 2.09 1.76", "Te 1.94 -1.09 1.88", "Mo 0.22 -0.07 0.09"], "next_states_found": [{"higher_by_eV": {"HSE06": 0.09}, "net_spin_μB": 1, "structure": "One Sr lies 2.26 Å beyond the sheet's outer plane of atoms, in a hollow, with 3 Te at 3.12 Å. Its moments are opposed (a broken-symmetry state), so this isn't a true gap between multiplets."}, {"higher_by_eV": {"HSE06": 0.1}, "net_spin_μB": 1, "structure": "One Sr lies 2.31 Å beyond the sheet's outer plane of atoms, in line with a site of Mo along the normal, with 3 Te at 3.15 Å and 1 Mo at 4.04 Å."}]}, {"charge": 0, "method": "HSE06", "net_spin_μB": 0, "structure": "One Sr lies 2.18 Å beyond the sheet's outer plane of atoms, in line with a site of Mo along the normal, with 3 Te at 3.09 and 3.11 (×2) Å and 1 Mo at 3.92 Å.", "largest_moments_μB": ["Mo 0.84", "Mo 0.84", "Mo -0.69", "Mo -0.66", "Mo -0.24", "Mo -0.24", "Mo -0.07"], "Bader_charges_e": ["Sr +1.45"], "one_electron_levels_in_the_gap_eV": {"HSE06": ["0.41: up, filled, 68% on Mo, 31% on Te", "1.47: up, empty, 49% on Sr, 27% on Mo, 25% on Te", "0.14: down, filled, 69% on Mo, 31% on Te", "0.77: down, filled, 72% on Mo, 24% on Te", "1.46: down, empty, 56% on Sr, 25% on Mo, 19% on Te"], "r²SCAN+rVV10 with spin–orbit coupling": ["0.08: filled", "0.53: filled", "0.75: filled"]}, "nearest_atoms": ["Sr 0.00 0.00 3.99", "Te 0.00 2.09 1.72", "Te 1.86 -1.09 1.75", "Te -1.86 -1.09 1.75", "Mo 0.00 -0.08 0.07"], "next_states_found": [{"higher_by_eV": {"HSE06": 0.07}, "net_spin_μB": 2, "structure": "One Sr lies 2.35 Å beyond the sheet's outer plane of atoms, in line with a site of Mo along the normal, with 3 Te at 3.17 and 3.21 (×2) Å and 1 Mo at 4.09 Å. Its moments are opposed (a broken-symmetry state), so this isn't a true gap between multiplets."}, {"higher_by_eV": {"HSE06": 0.23}, "net_spin_μB": 0, "structure": "One Sr lies 2.18 Å beyond the sheet's outer plane of atoms, in line with a site of Mo along the normal, with 3 Te at 3.09 Å and 1 Mo at 3.91 Å."}]}, {"charge": -1, "method": "HSE06", "net_spin_μB": 1, "structure": "One Sr lies 2.39 Å beyond the sheet's outer plane of atoms, in line with a site of Mo along the normal, with 3 Te at 3.23 (×2) and 3.28 Å and 1 Mo at 4.14 Å.", "largest_moments_μB": ["Mo 0.80", "Mo 0.80", "Mo -0.80", "Mo -0.78", "Sr 0.67", "Mo 0.50", "Mo -0.50"], "Bader_charges_e": ["Sr +0.96"], "one_electron_levels_in_the_gap_eV": {"HSE06": ["0.17: up, filled, 69% on Mo, 30% on Te", "0.57: up, filled, 69% on Mo, 30% on Te", "1.02: up, filled, 65% on Sr, 19% on Mo, 16% on Te", "1.48: up, empty, 70% on Mo, 18% on Te, 12% on Sr", "0.18: down, filled, 69% on Mo, 30% on Te", "0.57: down, filled, 69% on Mo, 31% on Te", "1.51: down, empty, 71% on Mo, 23% on Te, 5% on Sr"], "r²SCAN+rVV10 with spin–orbit coupling": ["0.10 (×2): filled", "0.66 (×2): filled", "0.76: filled", "1.02: empty"]}, "charge_correction_eV": 0.57, "nearest_atoms": ["Sr 0.00 0.00 4.21", "Te 1.72 -1.13 1.73", "Te -0.13 2.07 1.73", "Te -1.93 -1.10 1.80", "Mo -0.14 -0.07 0.07"], "next_states_found": [{"higher_by_eV": {"HSE06": 0.02}, "net_spin_μB": 3, "structure": "One Sr lies 2.41 Å beyond the sheet's outer plane of atoms, in line with a site of Mo along the normal, with 3 Te at 3.24 (×2) and 3.29 Å and 1 Mo at 4.16 Å. Its moments are opposed (a broken-symmetry state), so this isn't a true gap between multiplets."}, {"higher_by_eV": {"HSE06": 0.12}, "net_spin_μB": 1, "structure": "One Sr lies 2.45 Å beyond the sheet's outer plane of atoms, in line with a site of Mo along the normal, with 3 Te at 3.24 and 3.28 (×2) Å. Its moments are opposed (a broken-symmetry state), so this isn't a true gap between multiplets."}]}], "lowest_neutral_shapes_of_the_search": [{"method": "r²SCAN+rVV10, roughly, in the small cell", "above_the_lowest_eV": 0.0, "net_spin_μB": 2, "structure": "One Sr lies 2.44 Å beyond the sheet's outer plane of atoms, in line with a site of Mo along the normal, with 3 Te at 3.23 and 3.29 (×2) Å."}, {"method": "r²SCAN+rVV10, roughly, in the small cell", "above_the_lowest_eV": 0.16, "net_spin_μB": 0, "structure": "One Sr lies 2.12 Å beyond the sheet's outer plane of atoms, in line with a site of Mo along the normal, with 3 Te at 3.05 (×2) and 3.15 Å and 1 Mo at 3.88 Å. Of the host's atoms, these have drawn together: Mo–Mo from 3.54 to 3.10 Å, Mo–Mo from 3.54 to 3.13 Å and Mo–Mo from 3.54 to 3.14 Å."}, {"method": "r²SCAN+rVV10, roughly, in the small cell", "above_the_lowest_eV": 0.28, "net_spin_μB": 0, "structure": "One Sr lies 2.49 Å beyond the sheet's outer plane of atoms, in line with a site of Mo along the normal, with 3 Te at 3.22 and 3.29 (×2) Å."}], "run_times": ["r²SCAN+rVV10 single point in our DFT code (36 atoms): 14 s on 4 vCPUs (AMD EPYC).", "r²SCAN+rVV10 rough relaxations of the search, up to eight in turn, in our DFT code, 18 runs (37 atoms): 135 to 4,487 s each on 4 vCPUs (AMD EPYC 9755).", "relaxations with a learned potential, and not DFT (37 atoms): 6 s on one shared H100.", "r²SCAN+rVV10 single point in our DFT code, 6 runs (108 to 109 atoms): 43 to 317 s each on 16 vCPUs (AMD EPYC, AMD EPYC 9755).", "r²SCAN+rVV10 relaxation in our DFT code, 12 runs (109 atoms): 196 to 1,134 s each on 16 vCPUs (AMD EPYC 9755).", "HSE06 single point in our DFT code (108 atoms): 14 s on one H100.", "HSE06 relaxation in our DFT code, 18 runs (109 atoms): 13 to 42 s each on one H100.", "HSE06 search for a lower electronic state in our DFT code, 5 runs (109 atoms): 53 to 67 s each on one H100.", "r²SCAN+rVV10 search for a lower electronic state in our DFT code, 4 runs (109 atoms): 831 to 1,069 s each on 16 vCPUs (AMD EPYC 9755).", "screened hybrid single point in our DFT code (108 atoms): 31 s on one H200.", "screened hybrid single point with a search for a lower electronic state in our DFT code, 4 runs (109 atoms): 48 to 195 s each on one H100.", "rev-vdW-DF2 single point in our DFT code (108 atoms): 26 s on 16 vCPUs (AMD EPYC).", "rev-vdW-DF2 relaxation with a search for a lower electronic state in our DFT code, 4 runs (109 atoms): 139 to 1,431 s each on 16 vCPUs (AMD EPYC 9755).", "r²SCAN+rVV10 spin–orbit single point in our DFT code (108 atoms): 15 s on one H200.", "r²SCAN+rVV10 spin–orbit single point with a search for a lower electronic state in our DFT code, 4 runs (109 atoms): 27 to 78 s each on one H100."]}